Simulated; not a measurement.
{"formula": "Ti2Cu3", "space_group": "Cmcm", "property": "a calculation that gave no result", "of": {"calculation": "magnetocrystalline anisotropy", "settings": {"functional": "r2SCAN", "self-consistent": false}}, "method": {"name": "magnetocrystalline anisotropy, for the crystal as relaxed in r²SCAN", "program": "dft"}, "notes": ["The remaining notes are on the crystal's structure and ground state.", "r²SCAN can give a metal moments that are too large, or that the real one lacks, and can choose the wrong order."], "caution": "The crystal's structure or ground state is in some doubt; see the notes after the results.", "structure": {"cell": {"a": 13.499, "b": 4.602, "c": 4.369}, "sites": [["Ti", "8g", 0.1027, 0.2011, 0.25], ["Cu", "4c", 0, 0.6775, 0.25], ["Cu", "8g", 0.2053, 0.6808, 0.25]], "relaxed_in": "r²SCAN", "starting_structure": "a calculated one from the Alexandria database"}, "ground_state": {"method": "r²SCAN", "program": "dft", "energy_above_hull_meV_per_atom": 23, "magnetic_order": "antiferromagnetic"}, "notes_on_the_results": {"notes": ["The anisotropy is not settled, since the spins' response to spin–orbit coupling could not be solved.", "The remaining notes are on the crystal's structure and ground state.", "Another structure of this formula, a measured one (COD 1525232) in space group P4/nmm, lies 22 meV per atom below the crystal."]}, "run_times": {"this_calculation": ["r²SCAN single point with force-theorem magnetic anisotropy, stopped by an error (20 atoms, 144 k-points, spin-polarised): 2.2 min on 16 vCPUs (Intel Xeon)."]}}